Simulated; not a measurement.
{"material": "amorphous Si₆₃Mg₃₇ oxynitride with 30% N", "nominal_atomic_percent": {"Mg": 15.31, "N": 17.59, "O": 41.04, "Si": 26.06}, "how_its_cells_were_made": "The learned potential PET-MAD-S 1.6 cooled 6 melts of about 102 atoms (starting temperature 3400 to 4000 K) at 75 to 88 K/ps, with its pressure corrected to DFT's, to 45% of their starting temperature, and then to 300 K in a few ps. VASP, in r²SCAN+rVV10 without spin, then relaxed each glass's atoms and volume at 0 K. Springs kept the hot anions from pairing. So fast a quench leaves more disorder than a real glass has, and the composition may really crystallise or unmix.", "cell": "Number 5 of 6. One cell's values scatter about the glass's.", "atoms_in_the_cell": {"Mg": 16, "N": 18, "O": 41, "Si": 26}, "structure": {"method": "A learned potential's quench, last relaxed in r²SCAN+rVV10 by our DFT code.", "cubic_cell_side_angstrom": 10.571, "positions_angstrom": {"Mg": [[0.27, 3.78, 10.57], [3.22, 6.08, 6.56], [4.06, 7.16, 0.47], [8.67, 9.95, 7.71], [7.24, 1.86, 9.32], [5.23, 8.83, 8.36], [9.65, 10.24, 0.63], [1.16, 10.4, 2.69], [4.26, 0.49, 3.85], [8.16, 5.56, 3.1], [4.38, 7.36, 3.53], [9.57, 7.65, 5.74], [2.94, 0.42, 7.15], [10.07, 3.16, 3.45], [0.22, 6.75, 3.17], [4.13, 1.6, 0.62]], "N": [[0.66, 2.2, 9.31], [8.03, 3.37, 2.99], [8.71, 2.74, 8.0], [2.55, 2.41, 7.23], [5.73, 2.45, 8.05], [4.48, 1.39, 5.68], [7.69, 6.83, 9.41], [10.0, 5.26, 7.31], [5.58, 8.38, 10.37], [6.69, 0.89, 3.83], [6.02, 6.28, 4.47], [5.69, 0.38, 1.24], [7.08, 4.88, 7.68], [4.55, 4.31, 6.13], [1.79, 4.69, 9.11], [5.44, 7.14, 7.24], [3.75, 5.23, 0.78], [7.26, 0.61, 6.55]], "O": [[7.27, 2.91, 0.31], [7.77, 7.26, 6.48], [4.34, 8.56, 2.04], [2.58, 9.79, 3.94], [1.07, 10.15, 0.72], [3.57, 10.3, 0.05], [10.2, 5.1, 4.29], [8.47, 8.79, 0.33], [8.87, 7.32, 3.77], [10.05, 9.41, 2.57], [10.04, 3.02, 5.64], [9.08, 6.07, 1.35], [5.58, 3.48, 3.84], [1.63, 4.99, 6.08], [7.15, 9.25, 8.57], [3.21, 2.89, 9.93], [4.72, 10.53, 7.8], [3.86, 5.32, 3.49], [0.84, 1.69, 3.28], [3.34, 7.54, 5.16], [1.91, 3.84, 2.22], [9.12, 4.64, 9.71], [2.0, 9.38, 6.43], [9.87, 0.9, 6.99], [7.56, 2.9, 5.52], [4.54, 4.87, 8.74], [9.9, 3.01, 1.38], [8.36, 0.97, 1.68], [1.63, 9.81, 8.76], [6.1, 9.0, 5.16], [1.64, 7.13, 7.74], [10.13, 8.65, 7.38], [1.92, 6.51, 2.36], [10.49, 6.67, 9.65], [2.72, 3.03, 4.54], [7.35, 9.26, 2.64], [0.72, 7.92, 4.74], [9.03, 0.58, 9.42], [2.53, 7.96, 10.28], [8.63, 9.63, 4.83], [3.35, 1.57, 2.43]], "Si": [[7.26, 8.42, 9.96], [1.12, 8.71, 7.66], [5.57, 1.13, 7.01], [2.14, 9.48, 10.33], [5.54, 4.06, 7.65], [2.82, 5.22, 2.19], [9.93, 1.61, 8.54], [5.08, 4.85, 4.54], [6.97, 6.57, 7.87], [8.78, 8.88, 3.33], [3.42, 4.56, 9.88], [7.14, 10.32, 5.11], [2.22, 2.49, 3.12], [8.33, 2.68, 1.46], [3.54, 2.81, 5.93], [8.72, 2.1, 6.4], [9.03, 6.22, 10.32], [2.15, 8.61, 4.96], [4.9, 9.53, 0.84], [6.24, 7.43, 5.73], [8.67, 4.41, 8.14], [7.0, 0.24, 2.24], [0.7, 5.9, 8.41], [1.99, 2.93, 8.66], [6.95, 2.64, 4.04], [0.12, 4.58, 5.81]]}}, "density": {"method": "The volume that VASP's r²SCAN+rVV10 gave after the learned potential's quench.", "known_error": "It was 4% from the measured density (root mean square) in 45 oxide glasses and dense films.", "g_per_cm3": 2.85}, "thermal_conductivity": {"method": "Calculated by the harmonic theory of Allen and Feldman, in r²SCAN+rVV10 without spin, by our plane-wave PAW DFT code. That relaxed the cell's atoms again at its volume, to 0.003 eV/Å, and found its force constants by perturbation theory, at 500 eV and Γ. They were interpolated to 4×4×4 wavevectors, with the long-ranged forces of the Born charges. A mode's diffusivity sums its couplings to the others by the heat flux, and we gave that sum's delta function a Gaussian's standard deviation of 1.5 meV, which is four spacings of the lower half of the modes. The modes have Bose–Einstein statistics, and the structure is frozen at every temperature. Anharmonicity, the long free paths of sound waves, any electrons' heat and a film's interfaces are left out.", "known_error": "It usually reads low, and it failed its check on films. For about 55 bulk oxide glasses at room temperature, it gave a median 0.8 of the measured value, and 0.65 to 1.1 for eight in ten. About a quarter of those were measured as diffusivities, which we multiplied by our own heat capacities. For 19 oxide and nitride films the median was 0.8 too, but that range was 0.5 to 1.6, and it predicted the changes between one laboratory's films no better than assuming none. In–Zn and In–Ga–Zn oxides read 0.45 to 0.75, and no oxide of Hf or Zr could be checked. Other temperatures are nearly unchecked, and the cold values can be much lower still, as Si₃N₄'s was at 100 K.", "at_300_k_w_per_m_k": 1.09, "along_x_y_and_z_at_300_k_w_per_m_k": [1.03, 1.08, 1.16], "by_temperature_w_per_m_k": {"100 K": 0.472, "150 K": 0.709, "200 K": 0.878, "250 K": 0.998, "300 K": 1.09, "400 K": 1.2, "500 K": 1.27, "600 K": 1.32}}, "dielectric_response": {"method": "Perturbation theory in r²SCAN+rVV10 by our DFT code, on a shifted 2×2×2 mesh, with the ions' part from the harmonic modes at Γ. One soft mode can dominate that part in a cell.", "known_error": "These weren't themselves checked against measurements. In 356 oxide cells both constants were a median 2% above those of a method in VASP, whose static constant erred by about 25% against measured oxides. That one was 1.6 to 1.8 times too high for five of nine films with much La or Zr, and only 0.4 to 0.6 of the four highest measured constants, those of Nb₂O₅, SrTa₂O₆, LaLuO₃ and a bismuth borate.", "electronic_dielectric_constant": 2.99, "static_dielectric_constant": 8.74, "mean_born_charges_e": {"Mg": 2.08, "N": -2.15, "O": -1.82, "Si": 3.08}}, "run_times": ["r²SCAN+rVV10 relaxation, perturbation theory with a field and Allen–Feldman sums in our DFT code (101 atoms): 407 s on 16 vCPUs (AMD EPYC)."]}